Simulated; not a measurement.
{"formula": "NbN", "space_group": "Fm-3m", "property": "the elastic constants, and the bulk, shear and Young's moduli", "method": {"name": "small strains, starting from the crystal as relaxed in vdW-DF-cx", "program": "VASP 6.6.1", "run_in": "vdW-DF-cx", "as_run": ["VASP strained the relaxed crystal, in vdW-DF-cx."], "in_general": "The cell is strained slightly along each independent direction, its atoms are relaxed, and the elastic constants are read from the stresses, in the ground state's own method and magnetic order. The moduli are Hill's means for a dense polycrystal at 0 K. They say how a perfect crystal gives at first, and nothing of when it yields or breaks. Our DFT code, VASP or ABINIT gives the forces and stresses, and our own scripts fit the constants to them. Outside our DFT code they also relax the atoms, and they correct VASP's stress for its cutoff."}, "notes": ["VASP strained the relaxed crystal, in vdW-DF-cx."], "caution": "Some of these results are doubtful; see the notes after them.", "structure": {"cell": {"a": 4.391}, "sites": [["Nb", "4a", 0, 0, 0], ["N", "4b", 0.5, 0.5, 0.5]], "relaxed_in": "vdW-DF-cx", "starting_structure": "a measured one from the Crystallography Open Database"}, "values": {"bulk_modulus_in_GPa": 331, "shear_modulus_in_GPa": 137, "Young's_modulus_in_GPa": 362}, "notes_on_the_results": {"notes": ["Elastic constants in GPa (atoms relaxed under strains of about 2%): C₁₁ = 736, C₁₂ = 129, C₄₄ = 75.6.", "A polycrystal, by Hill's mean: bulk modulus 331 GPa, shear modulus 137 GPa, Young's modulus 362 GPa, Poisson's ratio 0.32. The crystal is so anisotropic that the mean is only a rough guide, since Reuss's and Voigt's bounds put the shear modulus between 108 and 167 GPa."]}, "run_times": {"this_calculation": ["The learned potential PET-OMat, finite-difference Hessian to precondition DFT's relaxation, 2 runs (2 atoms): 1 s each on 4 vCPUs (AMD EPYC).", "VASP, vdW-DF-cx relaxation in a fixed cell for the elastic constants, 2 runs (2 atoms, 26×26×26 k-mesh, 1 step): 1.9 min each on 16 vCPUs.", "Together these used 61 vCPU-minutes."]}}